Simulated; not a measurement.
{"formula": "Mg8Ir2Cu", "space_group": "C2/m", "property": "plasma frequency and Fermi velocity", "method": {"name": "r²SCAN", "program": "The DFT code and BoltzTraP2 26.3.1", "known_error": "In our tests on 28 metals, its plasma frequencies missed the measured ones by 13% in the median and were mostly too high, most of all in the magnets Fe and FeSn, at 1.7 and 2.6 times the measured."}, "notes": ["BoltzTraP2 interpolated the bands from 2240 irreducible k-points. The sums over the Fermi surface are at 300 K, without spin–orbit coupling. The plasma frequency is Drude's, unscreened. All electrons are taken to have one mean free path λ, which isn't calculated. Correlations that make electrons heavier are left out."], "values": {"plasma_frequency_eV": 4.68, "rms_fermi_velocity_1e5_m_per_s": 6.6, "resistivity_times_mean_free_path_1e-16_ohm_m2": 15.6, "lowest_plasma_frequency_eV": 4.29, "highest_plasma_frequency_eV": 5.01, "resistivity_times_mean_free_path_along_best_axis_1e-16_ohm_m2": 13.5, "resistivity_times_mean_free_path_along_worst_axis_1e-16_ohm_m2": 18.1}, "structure": {"cell": {"a": 14.52, "b": 4.467, "c": 6.542, "beta": 112.86}, "sites": [["Mg", "4i", 0.1221, 0, 0.4361], ["Mg", "4i", 0.1678, 0, 0.913], ["Mg", "4i", 0.3262, 0, 0.7694], ["Mg", "4i", 0.4754, 0, 0.2622], ["Ir", "4i", 0.3048, 0, 0.3372], ["Cu", "2a", 0, 0, 0]], "relaxed_in": "r²SCAN", "starting_structure": "a calculated one from the Alexandria database"}, "ground_state": {"method": "r²SCAN", "program": "dft", "energy_above_hull_meV_per_atom": 71, "magnetic_order": "none"}, "notes_on_the_results": {"notes": ["The plasma frequency is 5.01 eV along b, 4.71 at 20° from the normal to the ab plane and 4.29 along [10−1], with a root mean square of 4.68. On their own k-mesh, these sums have 0.34 states per eV and atom at the Fermi level.", "The resistivity times λ is 13.5 × 10⁻¹⁶ Ω m² along b, 16.0 at 21° from the normal to the ab plane and 18.1 at 2° from [10−1], with a harmonic mean of 15.6."]}, "run_times": {"this_property": ["r²SCAN single point with band energies, 8 runs (11 atoms, 243 k-points): from 11 s (bands at 112 k-points) to 25 s (bands at 1,120 k-points) on 16 vCPUs (AMD EPYC), summing to 2.2 min.", "BoltzTraP2, band interpolation and Boltzmann transport, 4 runs (11 atoms): from 6 s (6 bands, 112 irreducible k-points) to 27 s (7 bands, 2,240 irreducible k-points) on 4 vCPUs (AMD EPYC), summing to 49 s.", "Together these used 39 vCPU-minutes."]}}